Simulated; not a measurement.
{"formula": "Hf6FeTe2", "space_group": "P-62m", "property": "orbital make-up of the electronic states", "method": {"name": "r²SCAN, with Löwdin's projections of the states", "program": "our DFT code", "known_error": "In our tests on 61 crystals, our DFT code and VASP agreed within 0.05 eV on a centre and 1 point on a share nine times in ten, but another choice of orbitals often changes a share by 10 to 60% of itself, and typically moves a centre by 0.1 eV, or by 0.3 for an early metal's d and 0.7 for a metal's p."}, "notes": ["Our DFT code projects the states on free atoms' orbitals, made orthogonal by Löwdin's method, and our own script averages over energy, so counts and shares are approximate.", "A shell's centre is the mean energy of the middle 80% of its filled states, over all its element's atoms, and its marks are the means around their 10% and 90% points. Its count includes its share of the bonds, so a formally empty shell has one too.", "Energies are from the Fermi level, and states are counted down to −12 eV, or −17 for Hf 5d, Te 5s and Te 5p. A shell may have gaps between its marks, so its centre is a mean and needn't be a level. Weight in a distant band can pull a mark far out, and the centre too.", "Densities of states are of both spins, and are converged to about 5%, except beside narrow peaks and in dips. Those at the Fermi level are averaged over about 0.1 eV, so beside a steep edge they take in its tail.", "The rest of the states lies in shells that aren't named, such as most elements' outer s, or in no orbital, as between the atoms. Most metals' empty p shells aren't projected on, so their neighbours' counts and shares take in part of that weight.", "These states are calculated without spin–orbit coupling, which would split Hf 5d and Te 5p.", "The remaining notes are on the crystal's structure and ground state.", "r²SCAN can give a metal moments that are too large, or that the real one lacks, and can choose the wrong order."], "caution": "The crystal's structure or ground state is in some doubt; see the notes after the results.", "values": {"filled_shells": {"Hf 5d": {"electrons_per_atom": 3.2, "centre_eV": -2.2, "lower_mark_eV": -6.0, "upper_mark_eV": -0.5}, "Fe 3d": {"electrons_per_atom": 6.9, "centre_eV": -1.99, "lower_mark_eV": -3.0, "upper_mark_eV": -0.6}, "Te 5s": {"electrons_per_atom": 1.5, "centre_eV": -13.59, "lower_mark_eV": -14.2, "upper_mark_eV": -10.6}, "Te 5p": {"electrons_per_atom": 4.1, "centre_eV": -5.5, "lower_mark_eV": -7.1, "upper_mark_eV": -2.8}}, "states_at_the_fermi_level_per_eV_per_atom": 0.5, "mean_states_per_eV_per_atom_in_ranges_from_the_fermi_level": {"−1.5 to 0 eV": 0.79, "−0.3 to 0 eV": 0.67, "0 to 0.3 eV": 0.54, "0 to 1.5 eV": 0.79}, "shares_at_the_fermi_level_percent": {"Hf 5d": 74, "Fe 3d": 15, "Te 5p": 2, "the rest": 8}, "states_at_the_fermi_level_per_eV_per_atom_of_its_element": {"Hf 5d": 0.56, "Fe 3d": 0.7, "Te 5s": 0.009, "Te 5p": 0.038}}, "structure": {"cell": {"a": 7.737, "c": 3.539}, "sites": [["Hf", "3f", 0.3993, 0, 0], ["Hf", "3g", 0.7589, 0, 0.5], ["Fe", "1a", 0, 0, 0], ["Te", "2d", "1/3", "2/3", 0.5]], "relaxed_in": "r²SCAN", "starting_structure": "a calculated one from the Alexandria database"}, "ground_state": {"method": "r²SCAN", "program": "our DFT code", "energy_above_hull_meV_per_atom": 28, "magnetic_order": "ferromagnetic", "kind_of_order_is_decided_in_this_method": false}, "notes_on_the_results": {"notes": ["Within 1.5 eV of the Fermi level the density of states, per eV and atom and averaged over about 0.1 eV, is highest (1.41) at the lower end of that range. Within 1.5 eV of the Fermi level it is lowest (0.50) at the Fermi level.", "The remaining notes are on the crystal's structure and ground state.", "The magnetic order is undecided, since the lowest states are too close to rank with confidence."]}, "run_times": {"this_property": ["Our DFT code, r²SCAN single point with density of states, 2 runs (9 atoms, 1,900-point k-mesh for the density of states, spin-polarised): 95 s (360 k-points) and 3.9 min (960 k-points) on 16 vCPUs."]}}